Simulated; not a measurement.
{"formula": "Cs2CuI2Cl4", "space_group": "I4/mmm", "property": "relaxed structure and formation energy", "method": {"name": "r²SCAN+rVV10", "program": "dft"}, "notes": ["A learned potential took the relaxation's first steps, and DFT finished it. No distortion of lower symmetry was looked for, except any that an order of spins or orbitals brings, so the crystal may be unstable against one.", "The values with spin–orbit coupling rest on a further run, with no atom moved and the spins started along c. All the others leave it out.", "The hull is built from a list of measured and predicted phases of these elements, in the same method. Most of those were relaxed by a learned potential and then loosely by DFT, which in a few left the potential's cell as it was.", "In our tests the cohesive energies of 22 transition metals missed by 0.4 eV per atom on average, and a compound carries its elements' errors in proportion.", "The formation energy is relative to bcc Cs, fcc Cu, solid I₂ and Cl₂ molecules.", "Our list of phases has no other structure of this formula, so none was compared.", "Without a U, the gap in r²SCAN+rVV10 of a compound with moments on an open d shell can be several times too narrow.", "r²SCAN+rVV10 can choose the wrong magnetic order, or give one to a crystal that really has none."], "caution": "Some of these results are doubtful; see the notes after them.", "structure": {"cell": {"a": 8.06, "c": 8.883}, "sites": [["Cs", "4d", 0, 0.5, 0.25], ["Cu", "2a", 0, 0, 0], ["I", "4e", 0, 0, 0.3463], ["Cl", "8h", 0.1986, 0.1986, 0]], "relaxed_in": "r²SCAN+rVV10", "before_relaxation": {"source": "a calculated one from the Alexandria database", "space_group": "I4/mmm", "cell": {"a": 8.319, "c": 9.189}, "sites": [["Cs", "4d", 0, 0.5, 0.25], ["Cu", "2a", 0, 0, 0], ["I", "4e", 0, 0, 0.3509], ["Cl", "8h", 0.1944, 0.1944, 0]]}}, "values": {"formation_energy_eV_per_atom": -1.31, "energy_above_hull_meV_per_atom": 37, "cohesive_energy_eV_per_atom": 2.85, "band_gap_eV": 0.83, "gap_is_direct": false, "least_direct_gap_eV": 1.05, "density_g_per_cm3": 4.17, "volume_Å3_per_atom": 32.06, "magnetic_order": "ferromagnetic", "kind_of_order_is_decided_in_this_method": false, "net_moment_μB_per_formula_unit": 1.0, "formation_energy_with_spin_orbit_eV_per_atom": -1.311, "band_gap_with_spin_orbit_eV": 0.85, "dimensions_of_bonding": 3, "is_polar": false, "nearest_neighbours_Å": {"Cu–Cl": 2.26, "I–I": 2.73, "Cs–Cl": 3.66}, "neighbours": {"Cs": "8 Cl at 3.66 Å and 4 I at 4.12 Å", "Cu": "4 Cl at 2.26 Å and 2 I at 3.08 Å [CuCl₄I₂ octahedron]", "I": "1 I at 2.73 Å, 1 Cu at 3.08 Å (I–I–Cu 180°) and 4 Cs at 4.12 Å", "Cl": "1 Cu at 2.26 Å and 4 Cs at 3.66 Å"}, "lowest_mixture_of_other_formulas": [{"formula": "Cs2CuCl4", "space_group": "Cmce", "share_of_atoms": 0.778, "formation_energy_eV_per_atom": -1.732, "structure_is_by_analogy": true}, {"formula": "I2", "share_of_atoms": 0.222}], "energy_above_that_mixture_meV_per_atom": 37}, "notes_on_the_results": {"notes": ["Another state ties with parallel spins, which are shown by convention.", "The Cs₂CuCl₄ in the mixture lies 13 meV per atom below a measured form, which is in space group Pnma (COD 4124510).", "The magnetic order is undecided, since the lowest states are too close to rank with confidence. The spins lie 7.2 Å or more apart and hardly couple, so they would be paramagnetic at all but the lowest temperatures.", "The band gap runs from the top of the valence bands at the zone-boundary point k = (0.5, 0, 0.5) in the majority spin to the bottom of the conduction bands at the zone-boundary point k = (0, 0, 1) in the other. The least direct gap within one spin lies at a point near k = (0.58, 0, 0). Here k is in the reciprocal axes of the conventional cell."], "on_the_method": {"known_error": "On compounds with a large volume per atom in our tests, it missed measured formation enthalpies by 0.06 eV per atom and volumes by 1.7% on average. Its competing phases and elements may have used any of our builds. Put on one zero, their energies agreed within 0.13 meV per atom in nine of ten, but about one magnetic run in fifty ended in another state."}}, "run_times": {"relaxation_and_ground_state": ["The learned potential PET-MAD, first guess at the structure, which DFT may not use (9 atoms): 16 s on 4 vCPUs (AMD EPYC).", "r²SCAN+rVV10 single point, 8 runs: from 11 s (9 atoms, 45 k-points, light settings) to 31 s (9 atoms, 192 k-points, spin-polarised) on 4 vCPUs (Intel Xeon), summing to 2.6 min.", "r²SCAN+rVV10 single point, 3 runs (spin-polarised): from 4 s (18 atoms, 32 k-points, light settings) to 17 s (18 atoms, 96 k-points) on 16 vCPUs, summing to 26 s.", "r²SCAN+rVV10 relaxation (9 atoms, 4×4×4 k-mesh, spin-polarised, 5 steps): 11 s on 16 vCPUs (Intel Xeon).", "r²SCAN+rVV10 single point with band energies, 2 runs (9 atoms, 192 k-points, spin-polarised): 7 s (bands at 57 k-points) and 16 s (bands at 30 k-points) on 16 vCPUs.", "r²SCAN+rVV10 single point with band energies (9 atoms, 45 k-points, bands at 13 k-points, spin-polarised): 23 s on 4 vCPUs (Intel Xeon).", "r²SCAN+rVV10+SOC single point with band energies (9 atoms, 45 k-points, bands at 13 k-points): 20 s on 16 vCPUs (Intel Xeon).", "Together these used 34 vCPU-minutes."]}}